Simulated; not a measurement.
{"formula": "Ga2V3O8", "space_group": "C2/c", "property": "effective masses", "method": {"name": "r²SCAN+U without spin–orbit coupling or phonons, as the bare bands' conductivity masses, averaged over each edge's carriers at 300 K", "program": "The DFT code and BoltzTraP2 26.3.1"}, "notes": ["A carrier's mass is the harmonic mean over directions.", "The distance to the next band is the least at one k-point, among the states within 0.1 eV of the edge.", "A density-of-states mass is that of one band with both spins which would hold as many carriers.", "The moments are held in their order, which a real crystal may have lost at 300 K. Another order, even of nearly the same energy, can halve or double a heavy mass.", "These masses can depend strongly on the U, and with the same U two codes differed by a quarter in one of our tests. Real carriers in such a crystal may hop as small polarons, which are left out.", "Coordinates of k are in the reciprocal axes of the conventional cell.", "The remaining notes are on the crystal's structure and ground state.", "In our tests on oxides, the gap in r²SCAN with a U missed measured ones by 0.5 eV on average, and was about as often too wide as too narrow.", "r²SCAN+U can choose the wrong magnetic order, or give one to a crystal that really has none.", "With a U, an order of the d orbitals can distort a crystal far more than it really does."], "caution": "Some of these results are doubtful; see the notes after them.", "structure": {"cell": {"a": 5.902, "b": 11.497, "c": 8.255, "beta": 90.3}, "sites": [["Ga", "8f", 0.2472, 0.129, 0.3867], ["V", "4c", 0.25, 0.25, 0], ["V", "4e", 0, 0.3897, 0.25], ["V", "4e", 0, 0.8833, 0.25], ["O", "8f", 0.002, 0.3659, 0.4753], ["O", "8f", 0.0062, 0.1333, 0.9864], ["O", "8f", 0.24, 0.4974, 0.2397], ["O", "8f", 0.2488, 0.2582, 0.2464]], "relaxed_in": "r²SCAN+U (U = 1 eV on V)", "starting_structure": "a calculated one from the Alexandria database"}, "values": {"electron_mass_mₑ": 6.2, "electron_masses_by_direction_mₑ": {"along a": 4.5, "along c": 6.0, "along b": 11}, "electron_density_of_states_mass_mₑ": 4.3, "effective_density_of_conduction_states_at_300_K_per_cm3": 2.2e+20, "conduction_bottom_at": "near k = (0.4, 0, 0.38)", "distance_to_the_next_conduction_band_of_its_spin_eV": 0.03, "distance_to_the_conduction_bottom_of_the_other_spin_eV": 0.75, "hole_mass_mₑ": 3.6, "hole_masses_by_direction_mₑ": {"at 36° from c": 2.4, "at 36° from the normal to the bc plane": 3.9, "along b": 6.5}, "hole_density_of_states_mass_mₑ": 2.3, "effective_density_of_valence_states_at_300_K_per_cm3": 8.6e+19, "valence_top_at": "zone-boundary point k = (0, 1, 0)", "distance_to_the_next_valence_band_of_its_spin_eV": 0.23, "distance_to_the_valence_top_of_the_other_spin_eV": 0.09}, "ground_state": {"method": "r²SCAN+U", "program": "dft", "energy_above_hull_meV_per_atom": 27, "magnetic_order": "ferrimagnetic", "kind_of_order_is_decided_in_this_method": false}, "notes_on_the_results": {"notes": ["The gap of these bands, 0.48 eV, is well under HSE06's, 1.84, but HSE06 can overstate the gaps of such compounds, so either may be the nearer.", "The real crystal may be a metal, without these band edges.", "The remaining notes are on the crystal's structure and ground state.", "The crystal's relaxation began in space group Cmce with 26 atoms in the primitive cell, and didn't keep that symmetry.", "The magnetic order is undecided, since the lowest states are too close to rank with confidence.", "The gap depends on the order: in r²SCAN+U and on the same k-points, another state, with opposed spins and no net moment, has a gap that is 0.11 eV wider.", "Against the structure on which the magnetic orders were first compared, the lowest one's relaxation shifts atoms by up to 0.07 Å."], "on_the_method": {"known_error": "We have no test on magnets or on bands as narrow as its electrons' and holes', whose masses depend strongly on the functional and the U, and whose real carriers often hop as small polarons."}}, "run_times": {"this_property": ["r²SCAN+U single point with band energies, 6 runs (26 atoms, 160 k-points, spin-polarised): from 25 s (bands at 1 k-point) to 83 s (bands at 320 k-points) on 16 vCPUs (AMD EPYC), summing to 5.0 min.", "BoltzTraP2, band interpolation and Boltzmann transport (26 atoms, 12 bands, 403 irreducible k-points): 7 s on 4 vCPUs (AMD EPYC).", "Together these used 80 vCPU-minutes."]}}